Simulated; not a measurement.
{"formula": "Mg2Mo3O8", "space_group": "P6_3mc", "property": "shifts of the vibrations at Γ with pressure", "method": {"name": "harmonic modes at Γ, from force constants by perturbation theory in r²SCAN+U, in cells with 2% less and more volume, with the shape and atoms relaxed", "program": "The DFT code, with our own scripts for the modes and their slopes", "known_error": "In our tests on 14 insulators without moments, half of 62 measured slopes, all under 10 cm⁻¹ per GPa, were met within 0.4, and nine in ten within 1.1."}, "notes": ["A Grüneisen parameter is −d ln ν/d ln V, and a slope is that times the frequency over the bulk modulus, both at zero pressure and 0 K.", "In our tests, two codes' Grüneisen parameters differed by up to 0.15 for lines above 170 cm⁻¹, and mostly by up to 0.4 for those from 90 to 150, and none under 90 was compared. For a line near 90 cm⁻¹ that pressure softens fast, they were −5.9 and −4.4.", "Polar modes are taken at their transverse frequencies.", "The remaining notes are on the crystal's structure and ground state.", "A U works against bonds between atoms of Mo or W, and favours moments in their place. There are such bonds in this crystal, whose energy above the hull may therefore be much too high, unless the competing phases have them too.", "In our tests on oxides, the gap in r²SCAN with a U missed measured ones by 0.5 eV on average, and was about as often too wide as too narrow."], "values": {"highest_mode_slope_cm-1_per_GPa": 4.3, "highest_mode_gruneisen_parameter": 0.88, "least_gruneisen_parameter_of_modes_from_50_cm-1": 0.3, "modes": [{"frequency_cm-1": 79, "symmetry": "E2", "allowed_in": "Raman", "gruneisen_parameter": 1.4, "slope_cm-1_per_GPa": 0.6, "kinetic_energy_and_motion": "Mo 74%, O 23%"}, {"frequency_cm-1": 150, "symmetry": "A2", "allowed_in": "neither Raman nor infrared", "gruneisen_parameter": 0.3, "slope_cm-1_per_GPa": 0.3, "kinetic_energy_and_motion": "Mo 89%"}, {"frequency_cm-1": 151, "symmetry": "B2", "allowed_in": "neither Raman nor infrared", "gruneisen_parameter": 0.5, "slope_cm-1_per_GPa": 0.5, "kinetic_energy_and_motion": "Mo 89%"}, {"frequency_cm-1": 157, "symmetry": "B1", "allowed_in": "neither Raman nor infrared", "gruneisen_parameter": 1.9, "slope_cm-1_per_GPa": 1.7, "kinetic_energy_and_motion": "Mo 76%, O 24%"}, {"frequency_cm-1": 201, "symmetry": "E1", "allowed_in": "Raman and infrared", "gruneisen_parameter": 0.72, "slope_cm-1_per_GPa": 0.8, "kinetic_energy_and_motion": "Mo 79%, O 15%"}, {"frequency_cm-1": 203, "symmetry": "E2", "allowed_in": "Raman", "gruneisen_parameter": 0.52, "slope_cm-1_per_GPa": 0.6, "kinetic_energy_and_motion": "Mo 73%, O 16%"}, {"frequency_cm-1": 223, "symmetry": "E2", "allowed_in": "Raman", "gruneisen_parameter": 0.78, "slope_cm-1_per_GPa": 1.0, "kinetic_energy_and_motion": "Mg 56%, O 37%"}, {"frequency_cm-1": 239, "symmetry": "E1", "allowed_in": "Raman and infrared", "gruneisen_parameter": 1.08, "slope_cm-1_per_GPa": 1.5, "kinetic_energy_and_motion": "Mg 50%, O 26%, Mo 24%"}, {"frequency_cm-1": 273, "symmetry": "E1", "allowed_in": "Raman and infrared", "gruneisen_parameter": 0.56, "slope_cm-1_per_GPa": 0.9, "kinetic_energy_and_motion": "O 67%, Mo 17%, Mg 16%"}, {"frequency_cm-1": 279, "symmetry": "E2", "allowed_in": "Raman", "gruneisen_parameter": 0.61, "slope_cm-1_per_GPa": 1.0, "kinetic_energy_and_motion": "O 80%"}, {"frequency_cm-1": 285, "symmetry": "E2", "allowed_in": "Raman", "gruneisen_parameter": 1.11, "slope_cm-1_per_GPa": 1.8, "kinetic_energy_and_motion": "Mo 53%, Mg 40%"}, {"frequency_cm-1": 303, "symmetry": "A1", "allowed_in": "Raman and infrared", "gruneisen_parameter": 1.0, "slope_cm-1_per_GPa": 1.7, "kinetic_energy_and_motion": "Mg 69%, O 27%"}, {"frequency_cm-1": 318, "symmetry": "B1", "allowed_in": "neither Raman nor infrared", "gruneisen_parameter": 1.34, "slope_cm-1_per_GPa": 2.4, "kinetic_energy_and_motion": "Mg 86%"}, {"frequency_cm-1": 330, "symmetry": "E1", "allowed_in": "Raman and infrared", "gruneisen_parameter": 1.05, "slope_cm-1_per_GPa": 2.0, "kinetic_energy_and_motion": "Mo 52%, O 47%"}, {"frequency_cm-1": 350, "symmetry": "E1", "allowed_in": "Raman and infrared", "gruneisen_parameter": 1.86, "slope_cm-1_per_GPa": 3.7, "kinetic_energy_and_motion": "Mg 73%, O 26%; stretches Mg–O"}, {"frequency_cm-1": 353, "symmetry": "A1", "allowed_in": "Raman and infrared", "gruneisen_parameter": 1.5, "slope_cm-1_per_GPa": 3.0, "kinetic_energy_and_motion": "Mg 59%, O 40%; stretches Mg–O"}, {"frequency_cm-1": 358, "symmetry": "B1", "allowed_in": "neither Raman nor infrared", "gruneisen_parameter": 0.52, "slope_cm-1_per_GPa": 1.1, "kinetic_energy_and_motion": "O 47%, Mg 38%, Mo 15%"}, {"frequency_cm-1": 372, "symmetry": "E2", "allowed_in": "Raman", "gruneisen_parameter": 2.03, "slope_cm-1_per_GPa": 4.3, "kinetic_energy_and_motion": "O 56%, Mg 28%, Mo 16%; stretches Mg–O"}, {"frequency_cm-1": 378, "symmetry": "A2", "allowed_in": "neither Raman nor infrared", "gruneisen_parameter": 1.43, "slope_cm-1_per_GPa": 3.1, "kinetic_energy_and_motion": "O 90%; stretches Mo–O"}, {"frequency_cm-1": 380, "symmetry": "E1", "allowed_in": "Raman and infrared", "gruneisen_parameter": 1.21, "slope_cm-1_per_GPa": 2.6, "kinetic_energy_and_motion": "O 50%, Mo 31%, Mg 19%"}, {"frequency_cm-1": 381, "symmetry": "B1", "allowed_in": "neither Raman nor infrared", "gruneisen_parameter": 1.18, "slope_cm-1_per_GPa": 2.6, "kinetic_energy_and_motion": "O 64%, Mg 33%"}, {"frequency_cm-1": 382, "symmetry": "B2", "allowed_in": "neither Raman nor infrared", "gruneisen_parameter": 1.31, "slope_cm-1_per_GPa": 2.9, "kinetic_energy_and_motion": "O 91%; stretches Mo–O"}, {"frequency_cm-1": 393, "symmetry": "A1", "allowed_in": "Raman and infrared", "gruneisen_parameter": 1.32, "slope_cm-1_per_GPa": 3.0, "kinetic_energy_and_motion": "O 41%, Mg 30%, Mo 29%"}, {"frequency_cm-1": 399, "symmetry": "B2", "allowed_in": "neither Raman nor infrared", "gruneisen_parameter": 1.78, "slope_cm-1_per_GPa": 4.1, "kinetic_energy_and_motion": "O 98%; stretches Mo–O"}, {"frequency_cm-1": 400, "symmetry": "A2", "allowed_in": "neither Raman nor infrared", "gruneisen_parameter": 1.7, "slope_cm-1_per_GPa": 3.9, "kinetic_energy_and_motion": "O 99%; stretches Mo–O"}, {"frequency_cm-1": 407, "symmetry": "E2", "allowed_in": "Raman", "gruneisen_parameter": 1.36, "slope_cm-1_per_GPa": 3.2, "kinetic_energy_and_motion": "O 39%, Mg 31%, Mo 30%"}, {"frequency_cm-1": 441, "symmetry": "E2", "allowed_in": "Raman", "gruneisen_parameter": 1.06, "slope_cm-1_per_GPa": 2.7, "kinetic_energy_and_motion": "O 85%; stretches Mo–O"}, {"frequency_cm-1": 443, "symmetry": "E1", "allowed_in": "Raman and infrared", "gruneisen_parameter": 1.4, "slope_cm-1_per_GPa": 3.5, "kinetic_energy_and_motion": "O 89%; stretches Mo–O"}, {"frequency_cm-1": 457, "symmetry": "E2", "allowed_in": "Raman", "gruneisen_parameter": 1.22, "slope_cm-1_per_GPa": 3.2, "kinetic_energy_and_motion": "O 96%; stretches Mo–O"}, {"frequency_cm-1": 469, "symmetry": "E1", "allowed_in": "Raman and infrared", "gruneisen_parameter": 1.08, "slope_cm-1_per_GPa": 2.9, "kinetic_energy_and_motion": "O 85%"}, {"frequency_cm-1": 469, "symmetry": "B1", "allowed_in": "neither Raman nor infrared", "gruneisen_parameter": 0.98, "slope_cm-1_per_GPa": 2.6, "kinetic_energy_and_motion": "Mo 82%"}, {"frequency_cm-1": 472, "symmetry": "A1", "allowed_in": "Raman and infrared", "gruneisen_parameter": 0.98, "slope_cm-1_per_GPa": 2.6, "kinetic_energy_and_motion": "Mo 77%"}, {"frequency_cm-1": 485, "symmetry": "E1", "allowed_in": "Raman and infrared", "gruneisen_parameter": 1.0, "slope_cm-1_per_GPa": 2.8, "kinetic_energy_and_motion": "O 96%; stretches Mo–O"}, {"frequency_cm-1": 488, "symmetry": "A1", "allowed_in": "Raman and infrared", "gruneisen_parameter": 1.08, "slope_cm-1_per_GPa": 3.0, "kinetic_energy_and_motion": "O 89%"}, {"frequency_cm-1": 489, "symmetry": "E2", "allowed_in": "Raman", "gruneisen_parameter": 1.07, "slope_cm-1_per_GPa": 3.0, "kinetic_energy_and_motion": "O 91%; stretches Mo–O"}, {"frequency_cm-1": 518, "symmetry": "E1", "allowed_in": "Raman and infrared", "gruneisen_parameter": 0.93, "slope_cm-1_per_GPa": 2.8, "kinetic_energy_and_motion": "O 90%; stretches Mo–O"}, {"frequency_cm-1": 518, "symmetry": "E2", "allowed_in": "Raman", "gruneisen_parameter": 0.85, "slope_cm-1_per_GPa": 2.5, "kinetic_energy_and_motion": "O 91%; stretches Mo–O"}, {"frequency_cm-1": 530, "symmetry": "B1", "allowed_in": "neither Raman nor infrared", "gruneisen_parameter": 1.3, "slope_cm-1_per_GPa": 3.9, "kinetic_energy_and_motion": "O 83%; stretches Mg–O"}, {"frequency_cm-1": 587, "symmetry": "A1", "allowed_in": "Raman and infrared", "gruneisen_parameter": 2.32, "slope_cm-1_per_GPa": 7.8, "kinetic_energy_and_motion": "O 80%, Mg 19%; stretches Mg–O"}, {"frequency_cm-1": 587, "symmetry": "E2", "allowed_in": "Raman", "gruneisen_parameter": 1.71, "slope_cm-1_per_GPa": 5.8, "kinetic_energy_and_motion": "O 87%; stretches Mg–O and Mo–O"}, {"frequency_cm-1": 589, "symmetry": "E1", "allowed_in": "Raman and infrared", "gruneisen_parameter": 1.68, "slope_cm-1_per_GPa": 5.7, "kinetic_energy_and_motion": "O 89%; stretches Mg–O and Mo–O"}, {"frequency_cm-1": 591, "symmetry": "B1", "allowed_in": "neither Raman nor infrared", "gruneisen_parameter": 1.7, "slope_cm-1_per_GPa": 5.7, "kinetic_energy_and_motion": "O 93%; stretches Mg–O and Mo–O"}, {"frequency_cm-1": 653, "symmetry": "A1", "allowed_in": "Raman and infrared", "gruneisen_parameter": 1.22, "slope_cm-1_per_GPa": 4.5, "kinetic_energy_and_motion": "O 99%; stretches Mg–O and Mo–O"}, {"frequency_cm-1": 671, "symmetry": "B1", "allowed_in": "neither Raman nor infrared", "gruneisen_parameter": 1.35, "slope_cm-1_per_GPa": 5.2, "kinetic_energy_and_motion": "O 87%; stretches Mg–O and Mo–O"}, {"frequency_cm-1": 741, "symmetry": "A1", "allowed_in": "Raman and infrared", "gruneisen_parameter": 0.54, "slope_cm-1_per_GPa": 2.3, "kinetic_energy_and_motion": "O 91%; stretches Mo–O"}, {"frequency_cm-1": 751, "symmetry": "E1", "allowed_in": "Raman and infrared", "gruneisen_parameter": 1.04, "slope_cm-1_per_GPa": 4.5, "kinetic_energy_and_motion": "O 91%; stretches Mo–O"}, {"frequency_cm-1": 757, "symmetry": "E2", "allowed_in": "Raman", "gruneisen_parameter": 1.01, "slope_cm-1_per_GPa": 4.4, "kinetic_energy_and_motion": "O 90%; stretches Mo–O"}, {"frequency_cm-1": 758, "symmetry": "B1", "allowed_in": "neither Raman nor infrared", "gruneisen_parameter": 0.66, "slope_cm-1_per_GPa": 2.9, "kinetic_energy_and_motion": "O 91%; stretches Mo–O"}, {"frequency_cm-1": 809, "symmetry": "A1", "allowed_in": "Raman and infrared", "gruneisen_parameter": 0.91, "slope_cm-1_per_GPa": 4.2, "kinetic_energy_and_motion": "O 91%; stretches Mo–O"}, {"frequency_cm-1": 853, "symmetry": "B1", "allowed_in": "neither Raman nor infrared", "gruneisen_parameter": 0.88, "slope_cm-1_per_GPa": 4.3, "kinetic_energy_and_motion": "O 86%; stretches Mo–O"}], "bulk_modulus_GPa": 175, "percent_change_of_axes_for_1_percent_of_volume": {"a": 0.25, "c": 0.5}}, "structure": {"cell": {"a": 5.764, "c": 9.91}, "sites": [["Mg", "2b", "1/3", "2/3", 0], ["Mg", "2b", "1/3", "2/3", 0.4347], ["Mo", "6c", 0.1456, 0.8544, 0.6964], ["O", "2a", 0, 0, 0.0532], ["O", "2b", "1/3", "2/3", 0.8021], ["O", "6c", 0.1677, 0.8323, 0.3128], ["O", "6c", 0.4873, 0.5127, 0.5801]], "relaxed_in": "r²SCAN+U (U = 2.7 eV on Mo)", "starting_structure": "a measured one from the Crystallography Open Database"}, "ground_state": {"method": "r²SCAN+U", "program": "dft", "energy_above_hull_meV_per_atom": 68, "magnetic_order": "none"}, "notes_on_the_results": {"notes": ["A separate calculation of its harmonic spectrum, by frozen waves, found no imaginary mode at its own wavevectors."]}, "run_times": {"this_property": ["r²SCAN+U relaxation in a fixed cell, 5 runs (26 atoms, 196 k-points): from 11 s (2 steps) to 34 s (6 steps) on 16 vCPUs (AMD EPYC), summing to 2.0 min.", "r²SCAN+U DFPT Γ-point phonons with their ground state, 3 runs (26 atoms, 75 k-points): 54 to 71 s each on 16 vCPUs (AMD EPYC), summing to 3.1 min.", "Together these used 83 vCPU-minutes."]}}